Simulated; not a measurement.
{"formula": "SrCaRu2Si4", "space_group": "Pm", "property": "core-level shift in X-ray photoemission", "of": {"line": "Sr 3d", "reference": "strontium, in space group 225"}, "method": {"name": "r²SCAN without spin–orbit coupling, with a core electron lifted to the Fermi level on one atom in a supercell of 32 atoms, and the valence electrons relaxed (ΔSCF). Our own script subtracts the reference crystal's result", "program": "VASP 6.6.1", "known_error": "In our tests on 43 lines of metals it missed the measured shifts by 0.3 eV on average, and Pd's and Pt's in intermetallics were about 0.6 too high."}, "notes": ["A positive shift is a higher binding energy than the reference's. The initial-state part is from the level's depth in the ground state, and the screening part is positive where the hole is screened less well than in the reference. Satellites, vibrations and surfaces are left out.", "The level's depth is from the crystal's own cell, and the screening part from two runs of the supercell with the same settings, with the hole and without. There the hole's atom is a species of its own, and the others may have softer PAW files.", "The reference was calculated at its measured structure."], "values": {"binding_energy_from_the_fermi_level_eV": 132.14, "binding_energy_shift_eV": -2.06, "initial_state_part_eV": -2.32, "screening_part_eV": 0.25, "counted_from": "the Fermi level", "reference_counted_from": "the Fermi level"}, "structure": {"cell": {"a": 4.582, "b": 3.994, "c": 8.355, "beta": 102.56}, "sites": [["Sr", "1a", 0, 0, 0], ["Ca", "1b", 0.1582, 0.5, 0.3949], ["Ru", "1a", 0.6969, 0, 0.5796], ["Ru", "1b", 0.456, 0.5, 0.8048], ["Si", "1a", 0.2458, 0, 0.6822], ["Si", "1a", 0.6101, 0, 0.2886], ["Si", "1b", 0.5477, 0.5, 0.1068], ["Si", "1b", 0.9075, 0.5, 0.6997]], "relaxed_in": "r²SCAN", "starting_structure": "a calculated one from the Open Quantum Materials Database"}, "ground_state": {"method": "r²SCAN", "program": "our DFT code", "energy_above_hull_meV_per_atom": 11, "magnetic_order": "none"}, "run_times": {"this_property": ["VASP, r²SCAN ground state with its core levels, 2 runs: 19 s (1 atom, 16×16×16 k-mesh) and 2.4 min (8 atoms, 616 k-points) on 16 vCPUs (AMD EPYC).", "VASP, r²SCAN ΔSCF core-level binding energy from a ground state and a core-hole run, 2 runs: 4.9 min (32 atoms, 36 k-points) and 13 min (27 atoms, 16 k-points) on 16 vCPUs.", "Together these used 5.5 vCPU-hours.", "Its runs, timed or not, include those on its reference."]}}